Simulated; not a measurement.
{"formula": "Sr5Nb4O15", "space_group": "P-3c1", "property": "core-level binding energy in X-ray photoemission", "of": {"line": "Nb 3d5/2"}, "method": {"name": "HSE06 without the valence electrons' spin–orbit coupling, with a core electron taken out of one atom in a supercell of 144 atoms, and the valence electrons relaxed (ΔSCF)", "program": "dft", "known_error": "In our tests without moments, this calculation in HSE06 put 15 measured lines of elements past Ti too low by 0.4 to 2.8 eV, so only differences between one element's crystals should be set against measurements."}, "notes": ["The hole leaves the supercell charged. The DFT code adds 0.20 eV for its periodic images, with the electrons' permittivity of 4.1 to 4.7 that it gives in r²SCAN.", "Counted from the valence band's top, an energy tells as much of that top as of the atom's charge, and a spectrum that is counted from the Fermi level would lie higher.", "The sites of Nb are numbered as the structure lists them, and a value without a site is the mean over its atoms.", "The energies are the calculation's own, with no measured line to set their scale. In the supercell, the DFT code's search for a lower state of the electrons was off. Satellites, vibrations and surfaces are left out.", "The remaining notes are on the crystal's structure and ground state.", "In a wide-gap oxide of Ti, V, Nb, Ta, Mo or W, the gap in r²SCAN is typically 0 to 15% below the measured edge of absorption, by our tests."], "values": {"binding_energy_from_the_valence_band_top_eV": 202.79, "binding_energy_from_the_valence_band_top_by_site_eV": {"Nb1": 202.48, "Nb2": 203.1}, "counted_from": "the valence band's top"}, "structure": {"cell": {"a": 5.671, "c": 22.955}, "sites": [["Sr", "2a", 0, 0, 0.25], ["Sr", "4d", "1/3", "2/3", 0.0297], ["Sr", "4d", "1/3", "2/3", 0.3584], ["Nb", "4c", 0, 0, 0.0906], ["Nb", "4d", "1/3", "2/3", 0.1972], ["O", "6f", 0.4571, 0, 0.25], ["O", "12g", 0.1025, 0.3322, 0.4444], ["O", "12g", 0.12, 0.3321, 0.6539]], "relaxed_in": "r²SCAN", "starting_structure": "a measured one from the Crystallography Open Database"}, "ground_state": {"method": "r²SCAN", "program": "dft", "energy_above_hull_meV_per_atom": 0, "magnetic_order": "none"}, "notes_on_the_results": {"notes": ["The same calculation in plain r²SCAN gives a mean of 204.54 eV. Part of that difference is the core's own, and alike in all of the element's crystals."]}, "run_times": {"this_property": ["HSE06 single point (48 atoms, 12 k-points): 58 s on 16 vCPUs (AMD EPYC).", "r²SCAN DFPT permittivity and Born charges with their ground state (48 atoms, 16 k-points, further k-points of its own for the field's response): 2.1 min on 16 vCPUs (AMD EPYC).", "pydefect, image-charge correction: 1 s on 4 vCPUs (Intel Xeon).", "HSE06 ΔSCF core-level binding energy from a ground state and a spin-polarised core-hole run, 2 runs (144 atoms, 4 k-points): 28 to 42 min each on 32 vCPUs.", "r²SCAN single point (48 atoms, 12 k-points): 15 s on 4 vCPUs (AMD EPYC).", "r²SCAN ΔSCF core-level binding energy from a ground state and a spin-polarised core-hole run, 2 runs (144 atoms, 4 k-points): 2.3 to 2.5 min each on 16 vCPUs (AMD EPYC).", "Together these used 40 vCPU-hours."]}}